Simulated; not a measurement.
{"formula": "Y4CoPd3", "space_group": "P4/mmm", "property": "electric field gradients and quadrupole couplings", "method": {"name": "r²SCAN", "program": "our DFT code", "known_error": "In our tests on 74 crystals, none a known magnet or with a U, 83 quadrupole couplings lay typically 10% from the measured ones, but small ones can be far off, and in four salts with nearly degenerate d orbitals Fe's Mössbauer splittings were mostly 1.6 to 3 times too large."}, "notes": ["The gradients are for atoms at rest. Vzz is the tensor's principal value of largest size. A coupling is the size of eQVzz/h, for the isotope's tabulated quadrupole moment Q (Stone, IAEA, INDC(NDS)-0833, 2021). A site's number counts its element's sites in the structure's order.", "The gradients are those of the magnetic state, whose order, uneven filling of the orbitals or slight distortion can give a site a gradient or an asymmetry that the structure's symmetry forbids. Where it makes a site's atoms differ, the largest is given. An NQR line leaves out the hyperfine field of that order, which would split it.", "The remaining notes are on the crystal's structure and ground state.", "r²SCAN puts the magnetic metals Cr, Fe and Co too low in energy beside many of their compounds, so one that has been made can seem unstable, most of all where that element is among its competing phases.", "r²SCAN can give a metal moments that are too large, or that the real one lacks, and can choose the wrong order."], "caution": "Some of these results are doubtful; see the notes after them.", "structure": {"cell": {"a": 3.477, "c": 13.883}, "sites": [["Y", "2g", 0, 0, 0.1193], ["Y", "2g", 0, 0, 0.3731], ["Co", "1c", 0.5, 0.5, 0], ["Pd", "1d", 0.5, 0.5, 0.5], ["Pd", "2h", 0.5, 0.5, 0.2488]], "relaxed_in": "r²SCAN", "starting_structure": "a calculated one from the Alexandria database"}, "values": {"sites": {"Y1": {"Vzz_1e21_V_per_m2": null}, "Y2": {"Vzz_1e21_V_per_m2": 0.23, "asymmetry": 0.0}, "Co": {"Vzz_1e21_V_per_m2": 1.69, "asymmetry": 0.0, "Vzz_axis": "along c", "isotope": "59Co", "quadrupole_coupling_size_MHz": 17.1, "highest_NQR_line_MHz": 3.67}, "Pd1": {"Vzz_1e21_V_per_m2": null}, "Pd2": {"Vzz_1e21_V_per_m2": -1.89, "asymmetry": 0.0, "isotope": "105Pd", "quadrupole_coupling_size_MHz": 30.2, "highest_NQR_line_MHz": 9.06}}}, "ground_state": {"method": "r²SCAN", "program": "our DFT code", "energy_above_hull_meV_per_atom": 26, "magnetic_order": "antiferromagnetic"}, "notes_on_the_results": {"notes": ["In 10²¹ V/m², Vzz comes out as +0.45 (asymmetry 0.00) at Y1 and −0.5 (asymmetry 0.00) at Pd1. That isn't given as a value, since it changes much with the k-points.", "At Co, a coarser mesh of k-points changes the gradient by 8%.", "By Löwdin's projections, Co's d orbitals hold 7.80 electrons, and dxy + dx²−y² − (dxz + dyz)/2 − dz² is −0.01, with z along the axis of Vzz. These counts move charge from anions to cations, so they compare only between sites with like neighbours, and to about 0.03 electron. A positive imbalance makes Vzz more positive, but uneven p orbitals, which aren't counted, often outweigh it.", "The gradient at Pd2 is what is left of large parts that cancel. In our repeats of gradients over 0.3 × 10²¹ V/m² that passed our other checks, our DFT code's and VASP's sizes differed by over a quarter at 3 of 36 sites of Pd and 12 of 55 of Pt.", "At Y2 and Pd2, a coarser mesh of k-points may change the gradient by up to a quarter, or by 0.04 × 10²¹ V/m² where it is small."]}, "run_times": {"this_property": ["Our DFT code, r²SCAN single point with electric field gradients, 2 runs (16 atoms, spin-polarised): 35 s (256 k-points) and 42 s (676 k-points) on 16 vCPUs (AMD EPYC).", "Our DFT code, r²SCAN single point (16 atoms, 256 k-points, spin-polarised): 35 s on 16 vCPUs (AMD EPYC).", "Together these used 30 vCPU-minutes."]}}